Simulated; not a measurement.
{"material": "amorphous Si₅₄Al₃₁Zr₈Ca₇ oxynitride with 48% N", "family": "silicate glasses and oxynitrides", "design": {"base": "Si", "second": "Al", "second_percent": 31, "third": "Ca", "third_percent": 7, "fourth": "Zr", "fourth_percent": 8, "nitrogen": 48}, "nominal_atomic_percent": {"Al": 12.75, "Ca": 2.88, "N": 28.26, "O": 30.61, "Si": 22.21, "Zr": 3.29}, "method": "One cell of this glass, which learned potentials quenched from the melt and DFT then relaxed. One cell's values scatter about the glass's. Springs kept the hot anions from pairing. So fast a quench leaves more disorder than a real glass has, and the composition may really crystallise or unmix. VASP then calculated the cells in r²SCAN+rVV10 at one k-point, without spin. A cell counts as relaxed if no force is over 0.15 eV/Å. A learned potential proposes how the ions follow a strain or a field, and directions in which it slides are pinned. That can leave one cell's modulus a fifth too high. The moduli are Voigt's averages, an upper bound. Neighbours are counted within 1.32 times the cation's usual distance to its three nearest anions, and their means are over the cations. The mean bond length averages each kind of bond's median. The formation energy is from the elements' crystals and molecules, whose runs had their own cutoff and k-meshes, with no correction. The electrons' responses are plain r²SCAN's. The spectrum is of independent electrons on a finer mesh, with the empty bands raised by HSE06's shift. Tauc's line is fitted where α is 30,000 to 200,000 per cm, and no gap is given where it ends well below the cells' lowest transitions. The index is at 633 nm, from ε∞ in a finite field, with that spectrum's dispersion.", "check_against_measurements": {"summary": "Against measurements on dense films and bulk glasses of oxides and oxynitrides, this method's mean error, and its root-mean-square error in a change, were: density 1% low and 5% (45 cases); Young's modulus 18% low and 21% (29 cases); index 1% high and 3% (34 cases); dielectric constant κ 3% low and 37% (76 cases); Tauc gap 13% low and 23% (31 cases, and 1 with no value). Over amorphous materials of all sorts, they were 1% high and 2% for 50 bond lengths, and 1% high and 13% for 53 coordination numbers. No formation energy or thermal conductivity was compared.", "properties": {"density": {"bar": "met", "least_change_taken_as_resolved": "12%"}, "Young's modulus": {"bar": "missed, with an error in a change of 21% (23% among films), against a bar of 11% and 64% for predicting no change", "least_change_taken_as_resolved": "26%"}, "refractive index": {"bar": "missed, with an error in a change of 4.1% among films, against a bar of 3.5% and 19% for predicting no change", "least_change_taken_as_resolved": "7%"}, "dielectric constant κ": {"bar": "missed, with an error in a change of 37% (45% among films), against a bar of 15% and 90% for predicting no change", "least_change_taken_as_resolved": "45%"}, "Tauc gap": {"bar": "missed, with an error in a change of 23%, against a bar of 9% and 39% for predicting no change", "least_change_taken_as_resolved": "26%"}, "mean bond length": {"bar": "missed, with an error in a change of 2.7% among films, against a bar of 2% and 22% for predicting no change", "least_change_taken_as_resolved": "4%"}, "mean coordination number": {"bar": "missed, with an error in a change of 13% (15% among films), against a bar of 10% and 69% for predicting no change", "least_change_taken_as_resolved": "17%"}}}, "atoms_in_the_cell": {"Al": 13, "Ca": 3, "N": 29, "O": 31, "Si": 23, "Zr": 3}, "density_g_per_cm3": 3.041, "youngs_modulus_gpa": 126.966, "mean_coordination": 4.238, "mean_bond_length_angstrom": 1.86, "formation_energy_ev_per_atom": -2.155, "static_dielectric_constant": 9.446, "refractive_index": 1.853, "tauc_gap_ev": 4.29, "bulk_modulus_gpa": 100.03, "shear_modulus_gpa": 49.271, "electronic_dielectric_constant": 3.341, "hse06_gap_between_levels_at_gamma_ev": 4.138, "failures": [], "structure_from_the_learned_potential": {"cubic_cell_side_angstrom": 10.805, "positions_angstrom": {"Al": [[1.232, 1.22, 5.334], [0.542, 4.248, 5.052], [5.258, 1.499, 7.925], [8.769, 6.278, 8.319], [10.495, 7.624, 4.399], [10.236, 1.743, 3.119], [2.889, 0.366, 9.327], [5.812, 2.015, 2.714], [3.833, 6.847, 0.824], [7.246, 2.218, 5.813], [1.146, 7.978, 1.699], [0.892, 3.089, 0.863], [7.59, 7.868, 5.532]], "Ca": [[7.473, 10.088, 8.606], [8.358, 3.774, 0.022], [0.486, 9.05, 7.547]], "N": [[0.873, 2.603, 8.353], [2.157, 7.052, 8.862], [2.847, 9.706, 8.246], [3.886, 9.081, 5.667], [3.483, 8.512, 0.037], [0.78, 4.507, 2.001], [2.406, 2.509, 5.95], [3.727, 4.51, 2.312], [6.488, 3.802, 2.518], [4.705, 8.013, 8.271], [10.028, 5.419, 4.252], [2.496, 6.886, 2.113], [10.693, 0.234, 6.161], [10.142, 7.368, 8.592], [5.779, 2.806, 6.852], [8.163, 0.554, 6.271], [10.4, 7.644, 2.635], [9.711, 0.506, 8.8], [7.147, 6.648, 9.422], [1.372, 0.591, 10.257], [3.361, 4.338, 7.837], [7.952, 3.786, 5.071], [5.727, 7.025, 1.269], [1.114, 8.179, 5.334], [4.248, 1.707, 3.53], [4.487, 9.667, 3.059], [9.208, 3.17, 2.558], [3.683, 5.392, 10.478], [2.15, 10.753, 4.31]], "O": [[6.066, 0.944, 1.283], [7.1, 1.752, 3.949], [9.131, 5.525, 1.454], [5.053, 3.057, 0.185], [7.042, 8.063, 7.213], [6.439, 9.127, 10.543], [4.775, 7.11, 4.06], [9.161, 8.796, 5.199], [4.366, 0.386, 10.329], [0.326, 2.524, 4.439], [10.343, 2.598, 10.605], [3.476, 1.716, 8.318], [0.7, 1.516, 1.883], [1.058, 5.058, 9.469], [6.506, 8.97, 4.749], [5.373, 10.609, 7.487], [9.369, 2.677, 7.155], [9.307, 4.593, 8.789], [4.753, 4.618, 5.275], [8.584, 6.21, 6.491], [0.903, 9.652, 1.489], [8.369, 7.848, 0.707], [2.001, 4.913, 4.252], [3.013, 0.31, 1.655], [5.783, 5.629, 7.394], [9.495, 0.283, 3.694], [6.408, 1.521, 9.365], [0.219, 7.118, 0.271], [2.512, 3.014, 0.3], [0.278, 4.629, 6.711], [7.468, 6.407, 4.325]], "Si": [[2.294, 9.232, 5.049], [9.553, 1.046, 7.215], [2.189, 5.327, 2.623], [3.481, 0.239, 3.264], [10.029, 4.71, 2.624], [6.093, 7.052, 8.119], [4.291, 9.399, 7.29], [2.696, 5.387, 9.091], [2.438, 2.859, 7.602], [6.89, 7.557, 0.064], [9.296, 10.523, 5.187], [0.551, 6.683, 9.448], [0.118, 1.469, 9.504], [4.988, 8.691, 4.359], [3.754, 3.982, 0.633], [7.761, 3.238, 3.479], [10.414, 3.749, 7.872], [8.508, 5.342, 5.122], [3.266, 8.28, 9.187], [5.481, 1.534, 10.686], [9.64, 7.102, 1.293], [4.959, 4.33, 6.897], [1.467, 0.251, 1.099]], "Zr": [[3.509, 3.389, 4.403], [5.754, 5.785, 2.996], [4.864, 9.641, 0.988]]}}, "structure_relaxed_by_dft": {"cubic_cell_side_angstrom": 10.777, "positions_angstrom": {"Al": [[1.226, 1.209, 5.313], [0.557, 4.228, 5.053], [5.247, 1.489, 7.896], [8.719, 6.264, 8.31], [10.473, 7.562, 4.402], [10.208, 1.731, 3.105], [2.88, 0.362, 9.289], [5.804, 2.0, 2.706], [3.796, 6.862, 0.825], [7.237, 2.198, 5.796], [1.129, 7.973, 1.715], [0.894, 3.086, 0.841], [7.592, 7.827, 5.535]], "Ca": [[7.474, 10.053, 8.588], [8.311, 3.761, 0.03], [0.467, 8.999, 7.518]], "N": [[0.863, 2.589, 8.328], [2.123, 7.038, 8.838], [2.83, 9.684, 8.191], [3.894, 9.059, 5.637], [3.45, 8.519, 0.022], [0.792, 4.505, 1.987], [2.389, 2.514, 5.926], [3.731, 4.511, 2.302], [6.471, 3.789, 2.506], [4.678, 7.985, 8.241], [10.017, 5.411, 4.247], [2.494, 6.902, 2.141], [10.671, 0.228, 6.151], [10.088, 7.358, 8.58], [5.758, 2.794, 6.812], [8.142, 0.538, 6.253], [10.362, 7.618, 2.642], [9.679, 0.485, 8.781], [7.115, 6.628, 9.412], [1.371, 0.591, 10.231], [3.347, 4.335, 7.814], [7.942, 3.769, 5.064], [5.685, 7.042, 1.27], [1.128, 8.122, 5.33], [4.237, 1.703, 3.521], [4.493, 9.633, 3.05], [9.19, 3.168, 2.544], [3.673, 5.404, 10.449], [2.142, 10.71, 4.294]], "O": [[6.052, 0.936, 1.271], [7.09, 1.74, 3.938], [9.098, 5.511, 1.446], [5.057, 3.066, 0.172], [7.03, 8.047, 7.211], [6.412, 9.114, 10.495], [4.781, 7.084, 4.062], [9.163, 8.751, 5.209], [4.351, 0.395, 10.288], [0.311, 2.516, 4.433], [10.299, 2.587, 10.577], [3.467, 1.712, 8.284], [0.708, 1.528, 1.875], [1.037, 5.034, 9.451], [6.525, 8.937, 4.74], [5.372, 10.574, 7.466], [9.327, 2.666, 7.158], [9.266, 4.588, 8.784], [4.749, 4.624, 5.258], [8.553, 6.208, 6.472], [0.88, 9.641, 1.499], [8.329, 7.839, 0.718], [2.002, 4.9, 4.244], [3.016, 0.293, 1.649], [5.79, 5.606, 7.379], [9.49, 0.259, 3.674], [6.402, 1.517, 9.33], [0.209, 7.104, 0.277], [2.518, 3.019, 0.287], [0.271, 4.624, 6.704], [7.459, 6.378, 4.295]], "Si": [[2.297, 9.182, 5.022], [9.525, 1.035, 7.198], [2.196, 5.33, 2.62], [3.484, 0.229, 3.262], [10.015, 4.707, 2.611], [6.069, 7.035, 8.108], [4.284, 9.371, 7.256], [2.681, 5.382, 9.067], [2.425, 2.856, 7.578], [6.858, 7.546, 0.069], [9.278, 10.479, 5.171], [0.527, 6.662, 9.43], [0.108, 1.452, 9.483], [5.005, 8.667, 4.348], [3.755, 3.992, 0.626], [7.746, 3.232, 3.469], [10.379, 3.744, 7.868], [8.494, 5.321, 5.108], [3.236, 8.266, 9.148], [5.471, 1.538, 10.649], [9.603, 7.095, 1.297], [4.953, 4.318, 6.881], [1.466, 0.256, 1.098]], "Zr": [[3.518, 3.381, 4.401], [5.735, 5.77, 2.974], [4.848, 9.626, 0.98]]}}, "run_times": ["melt and quench on the learned potential PET-MAD-S 1.6 (with VASP's single points, to correct its pressure), 6 runs (97 to 102 atoms): 3,071 to 6,749 s each on 4 vCPUs (AMD EPYC, Intel Xeon).", "r²SCAN+rVV10 relaxation in VASP, 6 runs (97 to 102 atoms): 285 to 573 s each on 16 vCPUs (AMD EPYC).", "r²SCAN response to a field in VASP, 4 runs (97 to 102 atoms): 928 to 1,617 s each on 16 vCPUs (AMD EPYC).", "r²SCAN+rVV10 force constants in VASP, 4 runs (97 to 102 atoms): 465 to 506 s each on 16 vCPUs (AMD EPYC).", "r²SCAN+rVV10 elastic constants in VASP, 6 runs (97 to 102 atoms): 695 to 1,427 s each on 16 vCPUs (AMD EPYC).", "HSE06 levels in VASP, 4 runs (97 to 102 atoms): 126 to 212 s each on 16 vCPUs (AMD EPYC, Intel Xeon).", "r²SCAN optical spectrum in VASP, 4 runs (97 to 102 atoms): 449 to 605 s each on 16 vCPUs (AMD EPYC)."]}